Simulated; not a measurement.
{"formula": "La4Ru2Ag", "space_group": "Cc", "property": "Bader charges", "method": {"name": "r²SCAN, with Bader's analysis of the density", "program": "our DFT code", "known_error": "In our tests on over 100 crystals, our DFT code's and VASP's mean charges of an element differed by 0.01 e in the median, and by about 0.3 e at most, in perchlorates, where our DFT code's match a calculation with all the electrons."}, "notes": ["Sites are numbered by element in the order of the structure's list, and are given only where an element's atoms differ by 0.05 e or more.", "A Bader charge is not an oxidation state: in a salt it's usually smaller, and in an alloy it also counts how the atoms share the space.", "Our own script averages the atoms' charges, and gives any maximum of the density on a bond between two like atoms of a non-metal or metalloid to those atoms.", "Electrons between the atoms, as in an electride, count as an atom's unless the density has a maximum there."], "values": {"mean_charges_e": {"La": 1.1, "Ru": -1.66, "Ag": -1.09}, "charges_of_unlike_sites_e": {"La1": 1.18, "La2": 1.14, "La3": 1.07, "La4": 1.02, "Ru1": -1.58, "Ru2": -1.74}, "mean_basin_volumes_Å3": {"La": 25.4, "Ru": 30.1, "Ag": 30.9}}, "structure": {"cell": {"a": 9.084, "b": 14.886, "c": 7.163, "beta": 127.26}, "sites": [["La", "4a", 0, 0.0302, 0], ["La", "4a", -0.0107, 0.4304, 0.3383], ["La", "4a", 0.0932, 0.2136, 0.6418], ["La", "4a", 0.2712, 0.2376, 0.2961], ["Ru", "4a", 0.3044, 0.099, -0.0162], ["Ru", "4a", 0.406, 0.3342, 0.668], ["Ag", "4a", 0.1757, 0.3869, 0.9238]], "relaxed_in": "r²SCAN", "starting_structure": "a calculated one from the Alexandria database"}, "ground_state": {"method": "r²SCAN", "program": "our DFT code", "energy_above_hull_meV_per_atom": 33, "magnetic_order": "none"}, "run_times": {"this_property": ["Our DFT code, r²SCAN single point with Bader charges (14 atoms, 245 k-points): 33 s on 16 vCPUs (AMD EPYC)."]}}